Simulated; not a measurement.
{"formula": "SrCu4Au3O12", "space_group": "Im-3", "property": "magnetic ground state among collinear orders", "method": {"name": "r²SCAN", "program": "dft", "known_error": "On oxides and halides that come out as metals without a U in our tests, it told rightly whether a magnet has a net moment or is an antiferromagnet in 25 of 44, and gave moments to 32 of 38 that have no magnetic order. Its competing phases and elements may have used any of our builds. Put on one zero, their energies agreed within 0.13 meV per atom in nine of ten, but about one magnetic run in fifty ended in another state."}, "notes": ["The moments are spins alone, and a site's is that within a sphere whose radius is about 0.4 of its atom's shortest bond.", "The values with spin–orbit coupling rest on a further run, with no atom moved and the spins started along c. All the others leave it out.", "r²SCAN binds monovalent Cu in oxides too weakly against divalent Cu and the metal, by about 0.1 eV for each Cu atom in our test against measurement. So it makes Cu₂O unstable against CuO and Cu, though the real one is stable.", "Without a U, r²SCAN can turn an insulating oxide or halide with moments into a metal.", "r²SCAN can give a metal moments that are too large, or that the real one lacks, and can choose the wrong order."], "caution": "Some of these results are doubtful; see the notes after them.", "structure": {"cell": {"a": 7.494}, "sites": [["Sr", "2a", 0, 0, 0], ["Cu", "8c", 0.25, 0.25, 0.25], ["Au", "6b", 0, 0.5, 0.5], ["O", "24g", 0, 0.1801, 0.3048]], "relaxed_in": "r²SCAN", "starting_structure": "a calculated one from the Alexandria database"}, "values": {"magnetic_order": "ferrimagnetic", "kind_of_order_is_decided_in_this_method": false, "net_moment_μB_per_formula_unit": 0.89, "magnetisation_T": 0.049, "site_moments_μB": {"Cu": [0.77, -0.77], "Au": 0.08, "O": 0.05}, "spin_polarisation_at_fermi_level_percent": -54, "with_spin_orbit": {"sizes_of_spin_moments_μB": {"Cu": 0.75}, "net_spin_moment_μB_per_formula_unit": 0.77}, "without_it_on_the_same_k_points": {"sizes_of_spin_moments_μB": {"Cu": 0.76}, "net_spin_moment_μB_per_formula_unit": 0.92}, "list_of_orders": [{"order": "the ground state's order (spins opposed in all of the Cu–Cu pairs at 3.74 Å)", "energy_meV_per_magnetic_atom": -76}, {"order": "spins opposed in 2/3 of the Cu–Cu pairs at 3.74 Å (0.5 μB on Cu)", "energy_meV_per_magnetic_atom": -15.7}, {"order": "no moments", "energy_meV_per_magnetic_atom": 0}]}, "ground_state": {"method": "r²SCAN", "program": "dft", "energy_above_hull_meV_per_atom": 61}, "notes_on_the_results": {"notes": ["By their coarse meshes of k-points, the list's energies can be several meV off.", "The polarisation is averaged over about 0.1 eV, and is negative since it favours the minority spin.", "The magnetic order is undecided, since the runs disagree on how the lowest states rank. One of them has a net moment of 0.4 μB per formula unit, and the values are for another. Spins are opposed in all of the Cu–Cu pairs at 3.75 Å and in none at 5.30 Å. The pairs that O bridges at over 140° are Cu–O–Cu at 3.75 Å (141°), all opposed.", "This is the lowest state found from nine collinear starts. The list's distances and energies, per Cu, are from rougher runs with fewer k-points, on the structure relaxed from parallel spins. With the two compared states relaxed and with the full k-points, this state lies 86 meV per Cu below the state without moments.", "The majority spin has a gap of 0.42 eV, with the Fermi level within 0.05 eV of its lower edge."]}}